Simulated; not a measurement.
{"formula": "Sr2ZrRuO6", "space_group": "Fm-3m", "property": "relaxed structure and formation energy", "method": {"name": "r²SCAN", "program": "dft", "known_error": "On oxides and halides in our tests, it missed measured formation enthalpies by 0.07 eV per atom and volumes by 1% on average. Its competing phases and elements may have used any of our builds. Put on one zero, their energies agreed within 0.13 meV per atom in nine of ten, but about one magnetic run in fifty ended in another state."}, "notes": ["A learned potential took the relaxation's first steps, and DFT finished it. No distortion of lower symmetry was looked for, except any that an order of spins or orbitals brings, so the crystal may be unstable against one.", "The hull is built from a list of measured and predicted phases of these elements, in the same method. Most of those were relaxed by a learned potential and then loosely by DFT, which in a few left the potential's cell as it was.", "In our tests the cohesive energies of 22 transition metals missed by 0.4 eV per atom on average, and a compound carries its elements' errors in proportion.", "The states at the Fermi level are averaged over about 0.1 eV.", "The formation energy is relative to fcc Sr (ferromagnetic in r²SCAN, unlike the real metal; the moments lower that metal by about 8 meV per Sr atom), ω-Zr (lower in r²SCAN than its usual form), hcp Ru and O₂ molecules.", "Our list of phases has no other structure of this formula, so none was compared.", "Without a U, r²SCAN can turn an insulating oxide or halide with moments into a metal.", "The calculation leaves out spin–orbit coupling, which is strong on Ru, and can change or remove the moments, and with them the order and any gap.", "r²SCAN can give a metal moments that are too large, or that the real one lacks, and can choose the wrong order."], "caution": "Some of these results are doubtful; see the notes after them.", "structure": {"cell": {"a": 8.061}, "sites": [["Sr", "8c", 0.25, 0.25, 0.25], ["Zr", "4a", 0, 0, 0], ["Ru", "4b", 0.5, 0.5, 0.5], ["O", "24e", 0.2557, 0, 0]], "relaxed_in": "r²SCAN", "before_relaxation": {"source": "a calculated one from the Alexandria database", "space_group": "Fm-3m", "cell": {"a": 8.158}, "sites": [["Sr", "8c", 0.25, 0.25, 0.25], ["Zr", "4a", 0, 0, 0], ["Ru", "4b", 0.5, 0.5, 0.5], ["O", "24e", 0.2557, 0, 0]]}}, "values": {"formation_energy_eV_per_atom": -2.812, "energy_above_hull_meV_per_atom": 10, "cohesive_energy_eV_per_atom": 6.07, "band_gap_eV": 0.0, "states_at_fermi_level_per_eV_per_atom": 0.24, "unenhanced_sommerfeld_coefficient_mJ_per_K2_per_mol_of_atoms": 0.57, "density_g_per_cm3": 5.88, "volume_Å3_per_atom": 13.1, "magnetic_order": "ferromagnetic", "kind_of_order_is_decided_in_this_method": true, "net_moment_μB_per_formula_unit": 2.0, "dimensions_of_bonding": 3, "is_polar": false, "nearest_neighbours_Å": {"Ru–O": 1.97, "Zr–O": 2.06, "Sr–O": 2.85}, "neighbours": {"Sr": "12 O at 2.85 Å [SrO₁₂ cuboctahedron]", "Zr": "6 O at 2.06 Å [ZrO₆ octahedron]", "Ru": "6 O at 1.97 Å [RuO₆ octahedron]", "O": "1 Ru at 1.97 Å, 1 Zr at 2.06 Å (Ru–O–Zr 180°) and 4 Sr at 2.85 Å"}, "shortest_distances_of_other_pairs_Å": {"Sr–Zr": 3.49, "Sr–Ru": 3.49}, "lowest_mixture_of_other_formulas": [{"formula": "SrRuO3", "space_group": "Pnma", "share_of_atoms": 0.5, "formation_energy_eV_per_atom": -2.052, "structure_is_from": "the Materials Project"}, {"formula": "SrZrO3", "space_group": "Pnma", "share_of_atoms": 0.5, "formation_energy_eV_per_atom": -3.592, "structure_is_from": "the Materials Project"}], "energy_above_that_mixture_meV_per_atom": 10}, "notes_on_the_results": {"notes": ["Through its 12 O, Sr shares faces with 6 Sr, 4 Zr and 4 Ru, and corners with 12 Sr. Through its 6 O, Zr shares faces with 8 Sr, and corners with 6 Ru. Through its 6 O, Ru shares faces with 8 Sr, and corners with 6 Zr.", "The Ru ions lie on a symmetry axis and, by a rough count from the net moment, may have their d level partly filled. Uniform strains that split it led to no clearly lower state, but no run started from a Jahn–Teller distortion that alternates from ion to ion. So r²SCAN could have missed a gap that needs such a distortion, or an order of the orbitals or charges.", "Its electrons could fill whole bands, but these overlap the next by at least 0.89 eV."]}, "run_times": {"relaxation_and_ground_state": ["The learned potential PET-MAD, first guess at the structure, which DFT may not use (10 atoms): 15 s on 4 vCPUs (AMD EPYC).", "r²SCAN single point, 12 runs: from 5 s (10 atoms, 5×5×5 k-mesh, light settings) to 25 s (20 atoms, 108 k-points, spin-polarised, light settings) on 4 vCPUs (AMD EPYC), summing to 2.2 min.", "r²SCAN single point, 4 runs (spin-polarised): from 14 s (20 atoms, 360 k-points) to 65 s (40 atoms, 256 k-points) on 16 vCPUs (AMD EPYC), summing to 2.0 min.", "r²SCAN relaxation, 5 runs (spin-polarised): from 7 s (10 atoms, 7×7×7 k-mesh, 4 steps) to 56 s (40 atoms, 100 k-points, 6 steps) on 16 vCPUs (AMD EPYC), summing to 2.5 min.", "r²SCAN single point (20 atoms, 108 k-points, spin-polarised, light settings): 2.3 min on 4 vCPUs (AMD EPYC).", "r²SCAN single point with band energies (10 atoms, 1,024 k-points, bands at 72 k-points, spin-polarised): 9 s on 16 vCPUs (AMD EPYC).", "r²SCAN single point with band energies (10 atoms, 1,024 k-points, bands at 5 k-points, spin-polarised): 16 s on 4 vCPUs (AMD EPYC).", "Together these used 94 vCPU-minutes."]}}